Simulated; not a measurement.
{"step": "Ta(NH)F5* → Ta(NH)F4* + F*", "face": "ε-TaN(10-11)", "about": "Part of a network of reactions for the thermal atomic layer deposition of TaN on itself. The slab was cut from the crystal at rev-vdW-DF2's lattice (a = 5.210, c = 2.913 Å), and is 9.2 Å thick, with its lowest 58% of atoms held and N outermost. In rev-vdW-DF2 it had the lowest surface energy of 12 endings with the film's own formula, of 4 low-index faces that aren't polar, each in its smallest cell. In rev-vdW-DF2's tests of this slab with Cl, CO and an adatom, a finer k-mesh than the energies' moved an energy of adsorption by up to 0.02 eV (0.7%), a wider cell (where the site was the same) by 0.006 eV (0.3%), and more held layers by 0.03 eV (1.1%), where the percentages are of those energies' mean size. Vibrations are taken on a rigid slab, so by the reduced mass the stretch of a bond to one of its N, other than H's, can be a quarter or more too low. The film is taken to be this form of the crystal, though it may grow in another, or be amorphous.", "method": "Plane-wave PAW DFT in our DFT code. rev-vdW-DF2 made the structures and vibrations, from starts that learned potentials proposed, and r²SCAN+rVV10, optB88-vdW and RPBE are single points on those structures. optB88-vdW is close kin to rev-vdW-DF2, so their agreement shows little, and RPBE has no dispersion, so it binds large fragments too weakly. A star marks what is adsorbed. Each fragment is alone in its cell on a clean face, where a film that grows is crowded and rough. Energies are electronic, with no zero-point energy unless they say so. The slab is Ta48N48, with its lowest 56 atoms held, in a cell of 1.12 nm² by 25 Å, with a dipole correction. Its k-mesh is 2×2 shifted for structures and 3×3 shifted for energies, which are extrapolated from a Gaussian smearing of 0.2 eV. Each energy had a search for lower electronic states. rev-vdW-DF2's also tested for a magnet, and the other methods have spin only where it found one. Wavenumbers are with the slab held still, so by the reduced mass the stretch of a bond to one of its atoms is too low, by up to about half where that atom is much the lighter. Reactants and products are each at their lowest found, and apart, from runs that aren't among those timed here. Atoms count as bonded within 1.22 times the sum of their covalent radii plus 0.1 Å, and hollows of different stacking aren't told apart.", "search": "The learned potential PET-MAD began 18 scans and 40 guesses with the bonds half made, and refined the lowest, which it also tried at 24 other places. Another learned potential climbed from 32 copies of the lowest tops. A second search began from a low pose of Ta(NH)F5* that DFT had relaxed. DFT tried 5 of the lowest paths, and a lower one may exist. Moves between sites and conformers are taken to be faster than the step. One calculator jumped between all these structures, which is the likely cause of any warning on its trajectory's energy.", "known_errors": ["Against 15 barriers of small molecules on Ru, Rh, Ir and NiAl, derived from measurements (three are those of functionals that match molecular beams, one of them RPBE), the mean absolute error was 0.41 eV (46% of the mean size) in rev-vdW-DF2, 0.50 (55%) in r²SCAN+rVV10, 0.35 (39%) in optB88-vdW and 0.16 (18%) in RPBE. On average rev-vdW-DF2 put the 7 from the gas 0.56 eV (77%) too low, the 5 splittings on the surface 0.29 eV (31%) too low and the 3 recombinations 0.28 eV (22%) too high. In rev-vdW-DF2, 29 differences between them of over 0.2 eV (0.87 on average) were 58% off, and 86% had the right sign. So rev-vdW-DF2 missed our pass mark (0.2 eV and 25%, with differences under 50% off and 85% right in sign). RPBE met it. Trends between faces are barely tested. No measured case had a halogen, a precursor or a large ligand, or was on Mo or a silicide.", "In all 26 whole reactions that were checked against tabulated enthalpies (of metal halides, carbonyls and RuO₄), all four methods put the way from the gaseous precursor to the film too far uphill, by a mean 1.6 to 1.9 eV a molecule (47% to 57% of the mean size). Their spread doesn't show this error, and how it's shared among the steps is unknown.", "A random 162 steps were searched again on PET-MAD alone, about three times as hard and from another seed. In rev-vdW-DF2 its top was over 0.1 eV lower (about 14% of a typical barrier) in 24, and that much higher in 11. Only 10 of the lower ones were converged saddles that lead to the products, and those were at most 0.5 eV lower.", "As a test of the program alone, VASP made r²SCAN+rVV10 single points on the same structures for 1099 steps of smaller fragments without spin. Its barriers differed from our DFT code's by a mean 0.004 eV (0.6% of their mean size), and by at most 0.03."], "outcome": "The top is a saddle that was converged on DFT's forces, with a negative curvature along its mode. DFT relaxations from its two sides gave the structures before and after it. Those could stop at 0.05 eV/Å, so either may be a shelf and no true minimum.", "top_above_the_reactants_eV": {"rev-vdW-DF2": 0.08, "r²SCAN+rVV10": 0.13, "optB88-vdW": 0.08, "RPBE": 0.01, "range": "0.12 eV, of values near zero (0.05 eV without RPBE)"}, "reaction_energy_eV": {"rev-vdW-DF2": -1.21, "r²SCAN+rVV10": -1.12, "optB88-vdW": -1.2, "RPBE": -1.48, "range": "0.36 eV, 29% of their mean size (0.09 eV without RPBE)", "signs": "agree"}, "rates": {"about": "By transition-state theory, at kT/h over the highest in free energy of the top and the two sides, with no tunnelling, diffusion or count of equivalent paths. Where two fragments meet, a constant is per site, and is to be multiplied by both coverages. The adsorbate's atoms vibrate harmonically on a rigid slab, with imaginary modes and those under 50 cm⁻¹ raised to that, which understates the entropy of what is loosely bound.", "°C": [200, 300, 400], "forward": {"rev-vdW-DF2_zero_point_change_to_the_top_eV": -0.02, "rev-vdW-DF2_prefactor_over_the_top_at_300_°C_per_s": "5.5e+12", "log10_rate_constant_per_s": {"rev-vdW-DF2": [12.1, 12.3, 12.3], "r²SCAN+rVV10": [11.5, 11.8, 11.9], "optB88-vdW": [12.1, 12.3, 12.3], "RPBE": [12.9, 12.9, 12.9], "range": [1.4, 1.1, 1.0], "range_without_RPBE": [0.6, 0.5, 0.4]}}, "backward": {"rev-vdW-DF2_zero_point_change_to_the_top_eV": -0.01, "rev-vdW-DF2_prefactor_over_the_top_at_300_°C_per_s": "2.0e+12", "log10_rate_constant_per_s": {"rev-vdW-DF2": [-1.3, 1.0, 2.7], "r²SCAN+rVV10": [-1.1, 1.3, 2.9], "optB88-vdW": [-1.3, 1.1, 2.8], "RPBE": [-3.5, -0.8, 1.2], "range": [2.4, 2.1, 1.7], "range_without_RPBE": [0.2, 0.3, 0.2]}}}, "in_rev-vdW-DF2": {"apart": {"Ta(NH)F5*": "Ta to 4 Ta; F to 2 Ta; F to 1 Ta (×2); N to 2 Ta", "Ta(NH)F4*": "Ta to 1 N and 2 Ta; F to 1 Ta (×2); N to 2 Ta", "F*": "F to 1 Ta"}, "along_the_path": {"before": {"eV_against_the_top_on_the_structures_mesh": -0.08, "parting_Ta1–F3_Å": 2.3, "bonded": "Ta to 4 Ta; F to 2 Ta; F to 1 Ta (×2); N to 2 Ta"}, "top": {"eV_against_the_top_on_the_structures_mesh": 0.0, "parting_Ta1–F3_Å": 2.95, "bonded": "Ta to 1 N and 3 Ta; F to 2 Ta; F to 1 Ta (×2); N to 2 Ta"}, "after": {"eV_against_the_top_on_the_structures_mesh": -0.67, "parting_Ta1–F3_Å": 3.91, "bonded": "Ta to 1 N and 2 Ta; F to 1 Ta (×3); N to 2 Ta"}}, "at_the_top": {"bonds_to_the_slab_Å": {"Ta1–N(s)": [2.42], "Ta1–Ta(s)": [3.06, 3.12, 3.4], "F3–Ta(s)": [2.0, 2.51], "F4–Ta(s)": [2.07], "F5–Ta(s)": [2.19], "N7–Ta(s)": [2.15, 2.23]}, "own_bonds_Å": {"Ta1–F2": 1.88, "Ta1–F4": 2.1, "Ta1–F5": 2.06, "Ta1–F6": 1.88, "Ta1–N7": 2.0, "N7–H8": 1.03}, "bader_charge_e": -1.79, "bader_charges_e": {"Ta1": 2.61, "F2": -0.62, "F3": -0.7, "F4": -0.71, "F5": -0.71, "F6": -0.63, "N7": -1.39, "H8": 0.35}, "work_function_eV": {"clean": 4.28, "with_it": 5.09}, "d_band_centre_of_the_bonded_atoms_when_clean_eV": 0.9, "largest_move_of_a_slab_atom_Å": 0.24, "wavenumbers_cm-1": "43i 60 78 89 122 155 166 209 257 274 304 321 361 415 431 444 497 506 619 627 653 667 978 3250", "structure_Å": "Ta1 0.00 0.00 1.68; F2 -0.48 1.05 3.16; F3 -1.58 2.35 0.87; F4 -0.60 -2.00 1.50; F5 -2.05 0.00 1.43; F6 1.42 -0.65 2.74; N7 0.77 1.55 0.67; H8 1.62 1.88 1.14; Ta(s) 1.02 0.54 -1.21; Ta(s) -2.41 0.54 -0.66; Ta(s) -0.27 -2.08 -0.54; N(s) 1.43 -1.09 0.06; Ta(s) -0.31 3.15 -0.44"}}, "run_times": ["a search for a fragment's poses with the learned potential PET-MAD (104 atoms): 806 s on 16 vCPUs (Intel Xeon).", "a search for a step's saddles with the learned potential PET-MAD, 2 runs (104 atoms): 801 to 943 s each on 16 vCPUs (Intel Xeon).", "rev-vdW-DF2 search for a saddle and its ends in our DFT code, with the learned potential PET-MAD choosing the steps, 4 runs (104 atoms): 541 to 1,259 s each on 16 vCPUs (AMD EPYC, Intel Xeon).", "rev-vdW-DF2 relaxation of a slab in our DFT code (96 atoms): 72 s on 16 vCPUs (AMD EPYC).", "rev-vdW-DF2 single point on a slab in our DFT code, with a search for lower electronic states, 3 runs (96 to 104 atoms): 51 to 1,223 s each on 16 vCPUs (Intel Xeon).", "r²SCAN+rVV10 single point on a slab in our DFT code, with a search for lower electronic states, 2 runs (96 to 104 atoms): 400 to 514 s each on 16 vCPUs (AMD EPYC, Intel Xeon).", "optB88-vdW single point on a slab in our DFT code, with a search for lower electronic states, 2 runs (96 to 104 atoms): 78 to 141 s each on 16 vCPUs (AMD EPYC).", "RPBE single point on a slab in our DFT code, with a search for lower electronic states, 2 runs (96 to 104 atoms): 153 to 221 s each on 16 vCPUs (Intel Xeon).", "searches for saddles and their ends with a learned potential, and not DFT (104 atoms): 36 s on one shared H100.", "rev-vdW-DF2 force constants of an adsorbate by finite differences in our DFT code, 2 runs (104 atoms): 705 to 1,574 s each on 16 vCPUs (Intel Xeon)."]}